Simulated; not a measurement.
{"formula": "Ti2CrIn", "space_group": "P4/mmm", "property": "magnetocrystalline anisotropy and orbital moments", "method": {"name": "r²SCAN with spin–orbit coupling, in the projected form, by second variation, summed by tetrahedra", "program": "dft", "known_error": "On 20 ferromagnetic metals in our tests, given their measured structures and orders, it had the measured easy direction for 16 and the anisotropy constant within a factor of two for 10, but another order can reverse its sign. r²SCAN has no unique form for spins that can tilt. On 60 random magnets with small cells, in the DFT code but with smearing, older PAW data and coarser k-meshes, the spin–orbit part in its multicollinear form, which we trust less, differed from the projected form's by a median of 21%, and had the other sign for 6. In the projected form, second variation came within 10% of self-consistent runs for 56 of the 58 of those that had both."}, "notes": ["The anisotropy is for 0 K, and includes the dipolar energy. We haven't tested the orbital moments against measurements.", "The remaining notes are on the crystal's structure and ground state.", "r²SCAN puts the magnetic metals Cr, Fe and Co too low in energy beside many of their compounds, so one that has been made can seem unstable, most of all where that element is among its competing phases.", "r²SCAN can give a metal moments that are too large, or that the real one lacks, and can choose the wrong order."], "structure": {"cell": {"a": 3.188, "c": 6.493}, "sites": [["Ti", "2g", 0, 0, 0.2097], ["Cr", "1c", 0.5, 0.5, 0], ["In", "1d", 0.5, 0.5, 0.5]], "relaxed_in": "r²SCAN", "starting_structure": "a calculated one from the Alexandria database"}, "values": {"anisotropy_constant_MJ_per_m3": -0.056, "anisotropy_energy_meV_per_magnetic_atom": -0.023, "easy_plane_at_right_angles_to": "c", "direction_is_clear_of_the_k_point_error": true, "orbital_moments_μB": {"spins along c": {"Ti": -0.01, "Cr": -0.004}, "spins along a": {"Ti": -0.01, "Cr": -0.005}}}, "ground_state": {"method": "r²SCAN", "program": "dft", "energy_above_hull_meV_per_atom": 35, "magnetic_order": "antiferromagnetic"}, "notes_on_the_results": {"notes": ["In the calculated order, spins are parallel out to 6.38 Å, and opposed in all of the Cr–Cr pairs at 6.49 Å and in none at 7.13 Å. The real crystal's pattern can be another.", "Spin–orbit coupling is added to the collinear state by second variation. In r²SCAN the spin moments within atomic spheres are Ti ±0.53, Cr ±1.11 μB. The magnetic atoms are taken to be those of Cr.", "The spins lie in the plane at right angles to c. Along c they cost 0.0230 meV per magnetic atom more, so K = −0.056 MJ/m³, to within about 0.005 from the k-points and how they are summed.", "In meV per magnetic atom, the energy along a less that along c is made of −0.0237 from spin–orbit coupling in second variation with smearing, +0.0001 from removing the smearing and +0.0006 from the dipolar fields between the atoms (without a sample's shape). Half the change in each element's spin–orbit energy is Ti +0.0079, Cr +0.0019, In −0.0336. That splits what two elements cause together equally between them, and would add up to the first part if second order were exact.", "Orbital moments are means over a site's atoms, projected on orthogonalised (Löwdin) atomic orbitals, in second variation, and positive where parallel to the atom's spin.", "The dipolar part is summed over the spin density of the run without spin–orbit coupling. It leaves out each atom's field on itself, taking an atom to be all the points that lie nearest to it. With touching spheres as the atoms, it would be +0.0013 meV per magnetic atom, in place of +0.0006.", "In its projected form, r²SCAN sees the spin density only along the direction that is being tested, so a tilt of the spins away from that direction has no exchange field.", "The finest k-mesh has 2,304 points. The directions' energies are summed on it by tetrahedra, which have no smearing but converge more slowly with the k-mesh. The density, the spin and orbital moments and the elements' shares have a Gaussian smearing of 0.1 eV. The PAW data and the cutoff, of 528 eV, are the defaults of the DFT code."]}, "run_times": {"this_property": ["r²SCAN single point (8 atoms, 288 k-points, spin-polarised): 20 s on 4 vCPUs (Intel Xeon).", "NumPy and SciPy, dipolar sum over the spin density: 3 s on 4 vCPUs (Intel Xeon).", "r²SCAN single point with force-theorem magnetic anisotropy, continued from the converged state (8 atoms, 288 k-points, 2,304-point k-mesh for the non-self-consistent bands, spin-polarised): 2.5 min on 4 vCPUs (Intel Xeon).", "Together these used 11 vCPU-minutes."]}}